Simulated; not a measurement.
{"formula": "K2Na3TlCl6", "space_group": "C2/m", "property": "Bader charges", "method": {"name": "r²SCAN+rVV10, with Bader's analysis of the density", "program": "our DFT code", "known_error": "In our tests on over 100 crystals, our DFT code's and VASP's mean charges of an element differed by 0.01 e in the median, and by about 0.3 e at most, in perchlorates, where our DFT code's match a calculation with all the electrons."}, "notes": ["A Bader charge is not an oxidation state: in a salt it's usually smaller, and in an alloy it also counts how the atoms share the space.", "Our own script averages the atoms' charges, and gives any maximum of the density on a bond between two like atoms of a non-metal or metalloid to those atoms.", "The values leave out spin–orbit coupling.", "The remaining notes are on the crystal's structure and ground state.", "Without spin–orbit coupling, the gap in r²SCAN+rVV10 of a halide of Tl or Pb is typically about 10% too narrow.", "With spin–orbit coupling a gap in r²SCAN+rVV10 is usually too narrow, so it needn't be nearer the real one than the gap without."], "values": {"mean_charges_e": {"K": 0.84, "Na": 0.88, "Tl": 0.7, "Cl": -0.84}, "mean_basin_volumes_Å3": {"K": 20.6, "Na": 9.4, "Tl": 30.8, "Cl": 35.3}}, "structure": {"cell": {"a": 18.413, "b": 4.137, "c": 8.487, "beta": 105.29}, "sites": [["K", "4i", 0.3346, 0, 0.1709], ["Na", "2a", 0, 0, 0], ["Na", "4i", 0.3335, 0, 0.6705], ["Tl", "2c", 0, 0, 0.5], ["Cl", "4i", 0.1611, 0, 0.0959], ["Cl", "4i", 0.1751, 0, 0.5656], ["Cl", "4i", 0.4924, 0, 0.7736]], "relaxed_in": "r²SCAN+rVV10", "starting_structure": "a calculated one from the Alexandria database"}, "ground_state": {"method": "r²SCAN+rVV10", "program": "our DFT code", "energy_above_hull_meV_per_atom": 25, "magnetic_order": "none"}, "run_times": {"this_property": ["Our DFT code, r²SCAN+rVV10 single point with Bader charges (12 atoms, 135 k-points): 11 s on 16 vCPUs (Intel Xeon)."]}}